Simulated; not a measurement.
{"formula": "SrRh3Si2", "space_group": "Imma", "property": "optical response and colour of a metal", "method": {"name": "r²SCAN", "program": "dft", "known_error": "In our tests on 21 metals, its reflectance near 633 nm missed the measured one by 4 percentage points in the median, but by 19 to 28 in copper, TiN and AuAl₂, and in an earlier test by 38 in VN."}, "notes": ["The spectrum is that of independent particles, without local fields or spin–orbit coupling. The free electrons' damping isn't calculated, but taken as 0.1 eV. The transitions between bands are smeared by 0.1 eV, and their lifetimes, which would smooth peaks and dips, are left out.", "A reflectance is a flat surface's at normal incidence, and the colour is that of its mirror reflection in daylight. They and ε are means over polarisations. The film is free-standing and has that mean ε, and the sunlight is AM1.5G. The sphere is far smaller than the wavelength, and a value for a range is a mean over photon energy.", "The lowest plasmon is taken as the first energy at which ε₁ rises through zero with an ε₂ under 2, or under 5 if that zero is sharp. The strongest peak of energy loss can lie far higher. Over 8 eV ε₁ often grazes zero, so the plasmon can be many eV wide, and another zero could have counted. Its energy hasn't been tested against measurement."], "structure": {"cell": {"a": 7.038, "b": 9.883, "c": 5.679}, "sites": [["Sr", "4e", 0, 0.25, 0.7249], ["Rh", "4c", 0.25, 0.25, 0.25], ["Rh", "8f", 0.282, 0, 0], ["Si", "8h", 0, 0.0775, 0.2032]], "relaxed_in": "r²SCAN", "starting_structure": "a calculated one, made by putting other elements into a structure from the Materials Project or the Crystallography Open Database and relaxing it with the learned potential PET-OMat"}, "values": {"unscreened_plasma_energy_of_free_electrons_eV": 4.14, "least_unscreened_plasma_energy_over_polarisations_eV": 2.11, "polarisation_of_plasmon_and_onset": "along a", "lowest_plasmon_eV": 16.91, "interband_onset_eV": null, "reflectance_percent": {"450 nm": 46, "550 nm": 51, "633 nm": 51, "650 nm": 53}, "permittivity_at_633_nm": {"ε1": -0.38, "ε2": 16}, "interband_ε2": {"0.5 eV": 34, "0.75 eV": 19, "1 eV": 15, "1.25 eV": 21, "1.5 eV": 21, "2 eV": 15, "3 eV": 9.1, "5 eV": 6.9}, "plasmonic_quality_−ε1/ε2_at_633_nm": 0.02, "colour_CIELAB": {"L*": 76, "a*": -3, "b*": 5, "C*": 6}, "sunlight_absorbed_by_an_opaque_piece_percent": 45, "daylight_through_a_10_nm_film_percent": 29, "width_of_hyperbolic_range_eV": 0.0, "absorption_of_a_small_sphere_in_water_um2_per_um3": {"400 to 700 nm": 21, "700 to 1350 nm": 5.3}, "mean_interband_ε2_from_800_to_2500_nm": 21}, "ground_state": {"method": "r²SCAN", "program": "dft", "energy_above_hull_meV_per_atom": 0, "magnetic_order": "none"}, "notes_on_the_results": {"notes": ["The free electrons' plasma energy is 4.14 eV (6.4 along a, 2.5 along b and 2.1 along c). The plasmon is given for light polarised along a, where the crystal conducts best. That polarisation's ε₁ first rises through zero at 2.02 eV, but with an ε₂ of 10 that is too damped to count as a plasmon. The lowest zero that is sharp, or has little loss, is the plasmon at 16.91 eV.", "Up to 8 eV, the mean ε₂ of the transitions between bands has a local peak of 22 at 1.4 eV. For light polarised along a, the ε₂ of the transitions between bands is already over 1 at 0.3 eV, the lowest energy that is looked at, so no onset is given. A clear window, in which it stays under 1 just above the plasmon, is looked for only where the plasmon lies under 5 eV.", "At 633 nm, by axis, ε is −2.2 + 9.1i along a, −1.0 + 19i along b and 2.1 + 20i along c. Depending on the polarisation, it reflects 47% along a, 54% along b and 52% along c, a contrast of 7 points.", "The absorption of a small sphere of it in water has no strong, clear peak between 0.5 and 5 eV, but rises to 49 μm² per μm³ by 5 eV. The sphere's plasmon needs ε₁ near −3.5 and a small ε₂.", "From 0.34 eV to 2.23 eV, ε₁ is negative for one polarisation and positive for another, and that is the widest of several such stretches. But to count as hyperbolic it has to be larger in size than ε₂ in both, and no such range is 0.05 eV wide. Within that stretch it comes nearest at 1.18 eV, where ε is −10 + 16i along a, 13 + 20i along b and 11 + 24i along c."]}, "run_times": {"this_property": ["r²SCAN single point with independent-particle optics (12 atoms, 360 k-points, 170 bands, k·p interpolation between the k-points): 2.8 min on 4 vCPUs (AMD EPYC)."]}}